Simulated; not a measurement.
{"formula": "LiHg", "space_group": "Pm-3m", "property": "plasma frequency and Fermi velocity", "method": {"name": "r²SCAN", "program": "The DFT code and BoltzTraP2 26.3.1", "known_error": "In our tests on 28 metals, its plasma frequencies missed the measured ones by 13% in the median and were mostly too high, most of all in the magnets Fe and FeSn, at 1.7 and 2.6 times the measured."}, "notes": ["BoltzTraP2 interpolated the bands from 204 irreducible k-points. The sums over the Fermi surface are at 300 K, without spin–orbit coupling. The plasma frequency is Drude's, unscreened. All electrons are taken to have one mean free path λ, which isn't calculated. Correlations that make electrons heavier are left out."], "structure": {"cell": {"a": 3.298}, "sites": [["Li", "1a", 0, 0, 0], ["Hg", "1b", 0.5, 0.5, 0.5]], "relaxed_in": "r²SCAN", "starting_structure": "a measured one from the Crystallography Open Database"}, "values": {"plasma_frequency_eV": 8.41, "rms_fermi_velocity_1e5_m_per_s": 12.9, "resistivity_times_mean_free_path_1e-16_ohm_m2": 9.13}, "ground_state": {"method": "r²SCAN", "program": "dft", "energy_above_hull_meV_per_atom": 0, "magnetic_order": "none"}, "notes_on_the_results": {"notes": ["On their own k-mesh, these sums have 0.29 states per eV and atom at the Fermi level."]}, "run_times": {"this_property": ["r²SCAN single point with band energies, 3 runs (2 atoms, 1,372 k-points): from 5 s (bands at 85 k-points) to 8 s (bands at 320 k-points) on 4 vCPUs (AMD EPYC), summing to 19 s.", "BoltzTraP2, band interpolation and Boltzmann transport, 2 runs (2 atoms, 3 bands): 8 s (85 irreducible k-points) and 8 s (204 irreducible k-points) on 4 vCPUs (AMD EPYC).", "Together these used 2.3 vCPU-minutes."]}}